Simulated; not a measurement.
{"formula": "C12H19NO7", "space_group": "P2_1", "property": "effective masses", "method": {"name": "r²SCAN+rVV10 without spin–orbit coupling or phonons, as the bare bands' conductivity masses, averaged over each edge's carriers at 300 K", "program": "The DFT code and BoltzTraP2 26.3.1"}, "notes": ["A carrier's mass is the harmonic mean over directions.", "The distance to the next band is the least at one k-point, among the states within 0.1 eV of the edge.", "A density-of-states mass gives the effective density of states at 300 K, and can lie under the conductivity mass where a band isn't parabolic.", "Values are capped at 50 mₑ. A heavier mass is only rough, and the interpolation's noise can make it far too light.", "Coordinates of k are in the reciprocal axes of the conventional cell.", "The remaining notes are on the crystal's structure and ground state.", "In a crystal of molecules, the gap in r²SCAN+rVV10 was typically 35 to 45% narrower than by G₀W₀ in our tests."], "structure": {"cell": {"a": 6.298, "b": 14.729, "c": 7.164, "beta": 107.43}, "sites": [["C", "2a", -0.0018, 0, 0.1328], ["C", "2a", 0.0463, 0.5916, 0.795], ["C", "2a", 0.0668, 0.202, 0.4743], ["C", "2a", 0.0982, 0.2681, 0.8997], ["C", "2a", 0.0605, 0.6844, 0.3766], ["C", "2a", 0.235, 0.1844, 0.8845], ["C", "2a", 0.235, 0.9201, 0.7699], ["C", "2a", 0.297, 0.2434, 0.5729], ["C", "2a", 0.4119, 0.4863, 0.6499], ["C", "2a", 0.4072, 0.2023, 0.7766], ["C", "2a", 0.4581, 0.3908, 0.5932], ["C", "2a", 0.5002, 0.3916, 0.3944], ["H", "2a", 0.0335, 0.2644, 1.0246], ["H", "2a", 0.0271, 0.7482, 0.6394], ["H", "2a", 0.0347, 0.9494, 0.2495], ["H", "2a", 0.0559, 0.9298, 0.7279], ["H", "2a", 0.1435, 0.4786, 0.9883], ["H", "2a", 0.1419, 0.0051, 0.0781], ["H", "2a", 0.1901, 0.3308, 0.9043], ["H", "2a", 0.1891, 0.0688, 0.4672], ["H", "2a", 0.2235, 0.6541, 0.4448], ["H", "2a", 0.251, 0.5083, 0.5533], ["H", "2a", 0.2822, 0.8559, 0.8472], ["H", "2a", 0.3139, 0.1514, 1.0246], ["H", "2a", 0.3215, 0.9766, 0.8588], ["H", "2a", 0.4065, 0.487, 0.8005], ["H", "2a", 0.4043, 0.2289, 0.4809], ["H", "2a", 0.363, 0.6136, 0.1289], ["H", "2a", 0.3928, 0.8625, 0.3011], ["H", "2a", 0.4686, 0.7504, 0.1377], ["H", "2a", 0.5374, 0.5344, 0.6357], ["O", "2a", 0.0663, 0.1245, 0.7678], ["O", "2a", 0.0861, 0.7645, 0.2775], ["O", "2a", 0.1949, 0.6425, 0.8921], ["O", "2a", 0.2667, 0.3389, 0.5845], ["O", "2a", 0.2922, 0.9185, 0.5893], ["O", "2a", 0.3645, 0.371, 0.2416], ["O", "2a", 0.512, 0.12, 0.7507], ["N", "2a", 0.0899, 0.1164, 0.3818]], "relaxed_in": "r²SCAN+rVV10", "starting_structure": "a measured one from the Crystallography Open Database"}, "values": {"electron_mass_mₑ": "over 50", "electron_masses_by_direction_mₑ": {"at 2° from [10−1]": 39, "along b": "over 50", "at 9° from [101]": "over 50"}, "electron_density_of_states_mass_mₑ": 22, "effective_density_of_conduction_states_at_300_K_per_cm3": 2.6e+21, "conduction_bottom_at": "near k = (0.2, 0, 0.2)", "distance_to_the_next_conduction_band_eV": 0.0, "hole_mass_mₑ": 10, "hole_masses_by_direction_mₑ": {"at 4° from [10−1]": 4.0, "at 11° from [101]": 25, "along b": "over 50"}, "hole_density_of_states_mass_mₑ": 13, "effective_density_of_valence_states_at_300_K_per_cm3": 1.2e+21, "valence_top_at": "near k = (0.2, 0, 0.2)", "distance_to_the_next_valence_band_eV": 0.0}, "ground_state": {"method": "r²SCAN+rVV10", "program": "dft", "energy_above_hull_meV_per_atom": 210, "magnetic_order": "none"}, "notes_on_the_results": {"notes": ["Electrons, whose edge lies at a point near k = (0.2, 0, 0.2): 39.2 mₑ at 2° from [10−1], 92 along b and 130 at 9° from [101], with a harmonic mean of 68. Their density-of-states mass, with all bands and valleys, is 22.2 mₑ. At the edge's own wavevector, the next band lies 0.03 eV higher. Among the states within 0.1 eV of the edge, that vertical distance falls to zero.", "Holes, whose edge lies at a point near k = (0.2, 0, 0.2): 4.02 mₑ at 4° from [10−1], 24.9 at 11° from [101] and 110 along b, with a harmonic mean of 10.1. Their density-of-states mass, with all bands and valleys, is 13.4 mₑ. At the edge's own wavevector, the next band lies 0.02 eV lower. Among the states within 0.1 eV of the edge, that vertical distance falls to zero.", "The remaining notes are on the crystal's structure and ground state.", "Its volume ends 6% smaller than in the measured structure from which it began. The calculation leaves out thermal and zero-point expansion."], "on_the_method": {"known_error": "We have no test on crystals of molecules or on bands as narrow as its electrons' and holes', whose masses depend strongly on the functional, and whose real carriers often hop as small polarons."}}, "run_times": {"this_property": ["r²SCAN+rVV10 single point with band energies, 5 runs (78 atoms, 18 k-points): from 11 s (bands at 2 k-points) to 3.3 min (bands at 320 k-points) on 16 vCPUs (AMD EPYC), summing to 7.6 min.", "BoltzTraP2, band interpolation and Boltzmann transport (78 atoms, 8 bands, 165 irreducible k-points): 3 s on 4 vCPUs (AMD EPYC).", "Together these used 2.0 vCPU-hours."]}}